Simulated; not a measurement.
{"formula": "Nb2Mn3Si", "space_group": "P6_3/mmc", "property": "Bader charges", "method": {"name": "r²SCAN, with Bader's analysis of the density", "program": "our DFT code", "known_error": "In our tests on over 100 crystals, our DFT code's and VASP's mean charges of an element differed by 0.01 e in the median, and by about 0.3 e at most, in perchlorates, where our DFT code's match a calculation with all the electrons."}, "notes": ["A Bader charge is not an oxidation state: in a salt it's usually smaller, and in an alloy it also counts how the atoms share the space.", "Our own script averages the atoms' charges, and gives any maximum of the density on a bond between two like atoms of a non-metal or metalloid to those atoms.", "Electrons between the atoms, as in an electride, count as an atom's unless the density has a maximum there.", "The remaining notes are on the crystal's structure and ground state.", "r²SCAN can give a metal moments that are too large, or that the real one lacks, and can choose the wrong order."], "caution": "The crystal's structure or ground state is in some doubt; see the notes after the results.", "structure": {"cell": {"a": 4.908, "c": 7.86}, "sites": [["Nb", "4f", "1/3", "2/3", 0.0638], ["Mn", "6h", 0.8298, 0.6596, 0.25], ["Si", "2a", 0, 0, 0]], "relaxed_in": "r²SCAN", "starting_structure": "a calculated one, made by putting other elements into a structure from the Materials Project or the Crystallography Open Database and relaxing it with the learned potential PET-OMat"}, "values": {"mean_charges_e": {"Nb": 0.83, "Mn": -0.26, "Si": -0.87}, "mean_basin_volumes_Å3": {"Nb": 14.7, "Mn": 12.4, "Si": 15.2}}, "ground_state": {"method": "r²SCAN", "program": "our DFT code", "energy_above_hull_meV_per_atom": 21, "magnetic_order": "antiferromagnetic", "kind_of_order_is_decided_in_this_method": false}, "notes_on_the_results": {"notes": ["The remaining notes are on the crystal's structure and ground state.", "The magnetic order is undecided, since the lowest states are too close to rank with confidence."]}, "run_times": {"this_property": ["Our DFT code, r²SCAN single point with Bader charges (12 atoms, 700 k-points, spin-polarised): 33 s on 16 vCPUs (AMD EPYC)."]}}